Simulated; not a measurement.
{"formula": "BaCoF4", "space_group": "I4/mcm", "property": "band gap", "method": {"name": "HSE06, without phonons or spin–orbit coupling", "program": "dft", "known_error": "In our tests on 44 magnetic insulators of 3d metals, HSE06 missed the measured gap, mostly an edge of absorption, by 0.7 eV on average, and was usually too wide."}, "notes": ["Excitations within a partly filled d shell can absorb light far below this gap.", "The remaining notes are on the crystal's structure and ground state.", "r²SCAN+U can choose the wrong magnetic order, or give one to a crystal that really has none."], "caution": "Some of these results are doubtful; see the notes after them.", "values": {"band_gap_eV": 4.79, "gap_type": "direct", "valence_top_at": "Γ", "conduction_bottom_at": "Γ", "least_direct_gap_eV": 4.79, "sizes_of_the_largest_moments_within_atomic_spheres_μB": {"Co": 2.6}}, "measured": ["Measured on BaCoF4 (Cmc21): ordered moment 3.4 μB (for Co, 4.7 K).", "Measured on BaCoF4 (phase not stated): ordered moment 3.4 μB (for Co, 4.7 K, neutron diffraction)."], "structure": {"cell": {"a": 5.964, "c": 11.25}, "sites": [["Ba", "4a", 0, 0, 0.25], ["Co", "4d", 0, 0.5, 0], ["F", "16l", 0.1672, 0.6672, 0.12]], "relaxed_in": "r²SCAN+U (U = 2.3 eV on Co)", "starting_structure": "a calculated one from the Alexandria database"}, "ground_state": {"method": "r²SCAN+U", "program": "dft", "energy_above_hull_meV_per_atom": 111, "band_gap_eV": 3.77, "magnetic_order": "ferromagnetic", "kind_of_order_is_decided_in_this_method": false}, "notes_on_the_results": {"notes": ["Those differ slightly, which adds to the error of any difference between the runs, and can by itself fail a check.", "Both edges belong to the minority spin.", "HSE06 was started in more than one way, since it can stay in whichever state of an open shell it begins with.", "The run that is given began from a filling of the orbitals that a search in PBEsol+U had found, with a U on the d or f orbitals in its semilocal first stage alone.", "It ends 8.6 meV per atom below the state that HSE06 reaches from r²SCAN+U's moments alone, on the same structure.", "Its run allowed the orbitals less symmetry than the structure, which wasn't relaxed in that state.", "If they have broken that symmetry, a distortion would probably widen the gap, and an edge may lie at only some of the k-points that the structure makes equivalent.", "The remaining notes are on the crystal's structure and ground state.", "Another structure of this formula, a measured one (COD 4103704) in space group Cmc2_1, lies 109 meV per atom below the crystal.", "The magnetic order is undecided, since the lowest states are too close to rank with confidence.", "The gap depends on the order: in r²SCAN+U and on the same k-points, another state, with opposed spins and no net moment, has a gap that is 0.10 eV wider."]}, "run_times": {"this_property": ["HSE06 single point with band energies (12 atoms, 32 k-points, bands at 2 k-points, spin-polarised): 23 s on 16 vCPUs (AMD EPYC).", "PBEsol+U single point (12 atoms, 16 k-points, spin-polarised): 40 s on 4 vCPUs (Intel Xeon).", "PBEsol+U single point (12 atoms, 16 k-points, spin-polarised): 5 s on 16 vCPUs (Intel Xeon).", "PBEsol+U search for the lowest filling of the orbitals (12 atoms, 16 k-points, spin-polarised, light settings): 54 s on 4 vCPUs (Intel Xeon).", "HSE06 single point with band energies (12 atoms, 32 k-points, bands at 2 k-points, spin-polarised): 4.9 min on 16 vCPUs (Intel Xeon).", "Together these used 92 vCPU-minutes."]}}